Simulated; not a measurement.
{"formula": "C6H18N16O6", "space_group": "P-1", "property": "orbital make-up of the electronic states", "method": {"name": "r²SCAN+rVV10, with Löwdin's projections of the states", "program": "our DFT code", "known_error": "In our tests on 61 crystals, our DFT code and VASP agreed within 0.05 eV on a centre and 1 point on a share nine times in ten, but another choice of orbitals often changes a share by 10 to 60% of itself, and typically moves a centre by 0.1 eV, or by 0.3 for an early metal's d and 0.7 for a metal's p."}, "notes": ["Our DFT code projects the states on free atoms' orbitals, made orthogonal by Löwdin's method, and our own script averages over energy, so counts and shares are approximate.", "A shell's centre is the mean energy of the middle 80% of its filled states, over all its element's atoms, and its marks are the means around their 10% and 90% points. Its count includes its share of the bonds, so a formally empty shell has one too.", "What a shell has below the lowest energy that is counted, as in the 2s bands of N, O and F, is left out, so its count can be short.", "Energies are from the valence-band top, and states are counted down to −12 eV. A shell may have gaps between its marks, so its centre is a mean and needn't be a level. Weight in a distant band can pull a mark far out, and the centre too.", "The shares of the highest filled and the lowest empty state are means over any states that are degenerate with them. Those within 0.3 eV can differ, since a flatter band nearby can outweigh that state.", "The rest of the states lies in shells that aren't named, such as most elements' outer s, or in no orbital, as between the atoms.", "The remaining notes are on the crystal's structure and ground state.", "In a crystal of molecules, the gap in r²SCAN+rVV10 was typically 35 to 45% narrower than by G₀W₀ in our tests."], "caution": "The crystal's structure or ground state is in some doubt; see the notes after the results.", "values": {"filled_shells": {"C 2p": {"electrons_per_atom": 2.0, "centre_eV": -5.61, "lower_mark_eV": -9.7, "upper_mark_eV": -1.0}, "H 1s": {"electrons_per_atom": 0.5, "centre_eV": -7.29, "lower_mark_eV": -9.9, "upper_mark_eV": -4.0}, "O 2p": {"electrons_per_atom": 4.6, "centre_eV": -3.64, "lower_mark_eV": -8.3, "upper_mark_eV": -1.3}, "N 2p": {"electrons_per_atom": 3.5, "centre_eV": -4.78, "lower_mark_eV": -9.3, "upper_mark_eV": -0.7}}, "shares_within_0.3_eV_of_the_valence_band_top_percent": {"N 2p": 61, "C 2p": 28, "O 2p": 8, "H 1s": 2, "the rest": 1}, "shares_within_0.3_eV_of_the_conduction_band_bottom_percent": {"N 2p": 50, "O 2p": 44, "C 2p": 3, "the rest": 3}, "shares_of_the_highest_filled_state_percent": {"N 2p": 51, "C 2p": 36, "O 2p": 11, "H 1s": 1, "the rest": 1}, "shares_of_the_lowest_empty_state_percent": {"N 2p": 48, "O 2p": 46, "C 2p": 2, "the rest": 3}}, "structure": {"cell": {"a": 4.638, "b": 7.467, "c": 12.629, "alpha": 64.39, "beta": 80.09, "gamma": 84.37}, "sites": [["C", "2i", 0.0884, 0.4766, 0.4543], ["C", "2i", 0.3901, 0.9543, 0.2347], ["C", "2i", 0.4044, 0.3685, 0.36], ["H", "2i", 0.0686, 0.1448, 0.155], ["H", "2i", 0.06, 0.1482, 0.9085], ["H", "2i", 0.1119, 1.015, 0.36], ["H", "2i", 0.2628, 0.2437, 0.7107], ["H", "2i", 0.2282, 0.554, 0.1158], ["H", "2i", 0.2556, 0.5243, 0.0001], ["H", "2i", 0.3354, 0.0753, 0.0619], ["H", "2i", 0.3157, 0.3081, 0.8718], ["H", "2i", 0.4072, 0.8528, 0.4109], ["O", "2i", 0.2178, 0.8557, 0.5919], ["O", "2i", 0.217, 0.6237, 0.0307], ["O", "2i", 0.2702, 0.6943, 0.7782], ["N", "2i", 0.0316, 0.5599, 0.341], ["N", "2i", 0.2381, 0.4903, 0.2797], ["N", "2i", 0.2433, 0.0586, 0.1446], ["N", "2i", 0.2803, 0.1656, 0.8873], ["N", "2i", 0.3227, 0.3522, 0.4706], ["N", "2i", 0.3466, 0.733, 0.6723], ["N", "2i", 0.3018, 0.9466, 0.3423], ["N", "2i", 0.3652, 0.1465, 0.7807]], "relaxed_in": "r²SCAN+rVV10", "starting_structure": "a calculated one from the Materials Cloud three-dimensional crystals database, as copied in the data set Massive Atomic Diversity"}, "ground_state": {"method": "r²SCAN+rVV10", "program": "our DFT code", "energy_above_hull_meV_per_atom": 284, "magnetic_order": "none"}, "notes_on_the_results": {"notes": ["The remaining notes are on the crystal's structure and ground state.", "The crystal's relaxation moved far from the starting structure."]}, "run_times": {"this_property": ["Our DFT code, r²SCAN+rVV10 single point with density of states (46 atoms, 72 k-points, 480-point k-mesh for the density of states): 2.5 min on 16 vCPUs (Intel Xeon)."]}}